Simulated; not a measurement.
{"formula": "Zr3Au4Sn4", "space_group": "I-42m", "property": "Mössbauer parameters", "of": {"nucleus": "197Au"}, "method": {"name": "r²SCAN", "program": "dft", "known_error": "Those of linear gold(I) were 11 to 38% too small, and those of square-planar gold(III) up to 1.9 mm/s off, most of all where the measured one is near zero."}, "notes": ["Spin–orbit coupling is left out, which can move the gradients at and beside Au and Sn. In our tests it moved some heavy elements' by next to nothing, and Bi's in Bi₂Se₃ by over half.", "The line was fitted to shifts from −1.47 to +2.45 mm/s, so one outside that range may be further off.", "The remaining notes are on the crystal's structure and ground state.", "In an intermetallic compound, boride, carbide or silicide of a transition metal, the gap in r²SCAN can be too wide as well as too narrow."], "structure": {"cell": {"a": 6.448, "c": 12.866}, "sites": [["Zr", "2a", 0, 0, 0], ["Zr", "4d", 0, 0.5, 0.25], ["Au", "8i", 0.2394, 0.2394, 0.1274], ["Sn", "4c", 0, 0.5, 0], ["Sn", "4e", 0, 0, 0.2651]], "relaxed_in": "r²SCAN", "starting_structure": "a calculated one from the Open Quantum Materials Database"}, "values": {"sites": {"Au": {"isomer_shift_mm_per_s": null, "quadrupole_splitting_mm_per_s": 0.61, "Vzz_1e21_V_per_m2": 5.59, "asymmetry": 0.44, "Vzz_axis": "towards a neighbouring Sn"}}}, "ground_state": {"method": "r²SCAN", "program": "dft", "energy_above_hull_meV_per_atom": 0, "magnetic_order": "none"}, "notes_on_the_results": {"notes": ["The parameters are for atoms at rest. Velocities are for the γ ray of 77.3 keV. The splitting has the sign of eQVzz, for the ground level's tabulated quadrupole moment Q of +547 mb (Stone, IAEA, INDC(NDS)-0833, 2021).", "At Au the isomer shift comes out as +4.81 mm/s.", "By Löwdin's projections in the DFT code, Au's d orbitals hold 9.49 electrons, and dxy + dx²−y² − (dxz + dyz)/2 − dz² is −0.09, with z along the axis of Vzz. These counts move charge from anions to cations, so they compare only between sites with like neighbours, and to about 0.03 electron. A positive imbalance makes Vzz more positive, but uneven p orbitals, which aren't counted, often outweigh it.", "The isomer shift is against a source in Pt, from the density at the nucleus by a straight line that is fitted to the measured shifts of 12 sites. It misses those by nearly a fifth of their range, so the shift isn't given as a value."]}, "run_times": {"this_property": ["r²SCAN single point with electric field gradients (11 atoms, 147 k-points): 25 s on 4 vCPUs (Intel Xeon).", "r²SCAN single point (11 atoms, 147 k-points): 18 s on 4 vCPUs (AMD EPYC).", "Together these used 2.9 vCPU-minutes."]}}